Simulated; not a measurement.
{"formula": "AlV4S8", "space_group": "F-43m", "property": "relaxed structure and ground state", "method": {"name": "vdW-DF3-opt2", "program": "VASP 6.6.1", "in_general": "The crystal is relaxed with density functional theory in VASP, a plane-wave PAW code, using vdW-DF3-opt2, a nonlocal van der Waals functional, with spin. DFT starts from a learned potential's guess (PET-MAD or PET-OMat) where that lies near the starting structure, and from the starting structure too where the guess goes far. A few collinear magnetic orders are tried wherever a moment survives, and the relaxation keeps the starting symmetry unless such an order lowers it. All this is at 0 K, for perfectly ordered crystals, without zero-point energy, spin–orbit coupling or a Hubbard U. VASP gives the energies, forces and stresses, and our own optimiser moves the atoms and the cell, with the stress corrected for the finite cutoff.", "caveats": ["This functional's exchange is a GGA's, which makes a magnetic insulator's gap far too narrow, or closes it. In our test rev-vdW-DF2 gave NiCl₂ 1.0 eV, where HSE06 gave 4.2.", "The ground state's runs didn't search the filling of the open d or f shell, so a state of lower energy, perhaps with a gap, may have been missed."]}, "notes": ["This functional's exchange is a GGA's, which makes a magnetic insulator's gap far too narrow, or closes it. In our test rev-vdW-DF2 gave NiCl₂ 1.0 eV, where HSE06 gave 4.2."], "caution": "Some of these results are doubtful; see the notes after them.", "structure": {"cell": {"a": 9.574}, "sites": [["Al", "4a", 0, 0, 0], ["V", "16e", 0.396, 0.396, 0.396], ["S", "16e", 0.1361, 0.1361, 0.1361], ["S", "16e", 0.6303, 0.6303, 0.6303]], "relaxed_in": "vdW-DF3-opt2", "starting_structure": "a calculated one from the Materials Project", "before_relaxation": {"space_group": "F-43m", "cell": {"a": 9.713}, "sites": [["Al", "4a", 0, 0, 0], ["V", "16e", 0.3944, 0.3944, 0.3944], ["S", "16e", 0.1354, 0.1354, 0.1354], ["S", "16e", 0.6293, 0.6293, 0.6293]]}}, "values": {"volume_Å3_per_atom": 16.87, "density_g_per_cm3": 3.69, "formation_energy_eV_per_atom": -1.097, "band_gap_eV": 0.0, "magnetic_order": "ferromagnetic", "net_spin_moment_μB_per_formula_unit": 0.76, "largest_atomic_spin_moment_μB": 0.17}, "notes_on_the_results": {"notes": ["Relaxed AlV₄S₈: space group F-43m, 13 atoms in the primitive cell, 16.87 Å³ per atom, 3.69 g/cm³", "Neighbours: Al has 4 S at 2.26 Å [AlS₄ tetrahedron]. V has 6 S (3 at 2.27 and 3 at 2.53 Å) and 3 V at 2.81 Å [VS₆ octahedron, uneven bonds, angles 75 to 102°]. S1 has 1 Al at 2.26 Å and 3 V at 2.53 Å. S2 has 3 V at 2.27 Å.", "Formation energy: −1.097 eV per atom, from fcc Al (space group Fm-3m), bcc V (space group Im-3m) and orthorhombic S₈ (space group Fddd).", "Magnetism: undecided, since the lowest states are too close to rank with confidence. One has opposed spins and no net moment, and the results here are for another, which is ferromagnetic, with a net moment of 0.76 μB per formula unit (μ₀M = 0.040 T). The moments within atomic spheres, whose radii are about 0.4 of each atom's shortest bond and so grow with it, are V 0.17 μB. DFT often gives a metal weak moments that the real one lacks, so these may not be real.", "No state is clearly lower than this one, of those found from 14 collinear starts. On the structure relaxed from parallel spins, rougher runs with fewer k-points give the states these energies in meV per V, by the share of V–V pairs that are opposed: parallel, 0; parallel (0.2 μB on only 3/4 of the V), 0.0; no moments, +1.8; 2/3 at 3.95 Å (1.0 μB on V), +39. With each relaxed and with the full k-points, the best other state lies 1.0 meV per V higher. One rougher run, whose opposed spins are slight within the atomic spheres, ended 0.2 meV per V above parallel spins, and isn't counted among the other states.", "Band gap (vdW-DF3-opt2): none, so it is a metal. The density of states at the Fermi level, averaged over about 0.1 eV, is 0.64 per eV per atom. Its spin polarisation is 52%, in favour of the majority spin. It isn't a half-metal: the minority spin has a gap of 0.15 eV, but the Fermi level lies 0.08 eV above it."]}, "run_times": {"this_calculation": ["VASP, vdW-DF3-opt2 single point, 18 runs (13 atoms): from 41 s (5×5×5 k-mesh, light settings) to 6.9 min (6×6×6 k-mesh, spin-polarised) on 16 vCPUs, summing to 41 min.", "VASP, vdW-DF3-opt2 single point, 4 runs (26 atoms, spin-polarised): from 2.6 min to 7.9 min (both of those: 64 k-points, light settings) on 32 vCPUs (AMD EPYC), summing to 20 min.", "The learned potential PET-OMat, finite-difference Hessian to precondition DFT's relaxation, 7 runs: from 8 s to 11 s (both of those: 13 atoms) on 4 vCPUs (Intel Xeon), summing to 64 s.", "VASP, vdW-DF3-opt2 relaxation, 5 runs (13 atoms, spin-polarised): from 4.2 min to 9.1 min (both of those: 5×5×5 k-mesh, 4 steps) on 16 vCPUs (AMD EPYC), summing to 33 min.", "VASP, vdW-DF3-opt2 relaxation, 2 runs (26 atoms, 64 k-points, spin-polarised, 3 steps): 19 to 23 min each on 32 vCPUs (AMD EPYC).", "VASP, vdW-DF3-opt2 single point with band energies (13 atoms, 6×6×6 k-mesh, bands at 32 k-points, spin-polarised): 3.9 min on 16 vCPUs (AMD EPYC).", "Together these used 54 vCPU-hours."]}}